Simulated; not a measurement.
{"series": "dissociative adsorption, as a guest atom changes (reaction: GeH₄(g) → GeH₃* + H*; crystal: Si; face: (001)-2×1; cover of the other sites: none; at the two atoms of one dimer (bare Si and bare Si))", "what_changes": "a guest atom", "about": "These values are gathered from the members' own records, and the series may have further members that aren't given here. A pair of members is compared in the methods that have both. The methods disagree on it if two put it in opposite orders, each by more than any stated margin, and it's otherwise too close to tell if one is within that margin. Signs are counted likewise. A percentage is null where the mean size is within the margin. Agreement between methods doesn't show that they're right.", "quantities": [{"quantity": "the barrier from the lowest earlier minimum on the surface to the saddle, in eV", "methods_and_checks": ["Plane-wave PAW DFT on slabs in the DFT code, with no zero-point terms. A learned potential proposed the structures, r²SCAN+rVV10 converged them, and any other method is a single point on those. This sort of step missed our check against measurements. Against 3 measured activation energies of hydrides' and HCl's sticking on Si(001) and Ge(001), with zero-point terms added and the lowest of our mechanisms for each, r²SCAN+rVV10 was off by 0.33 eV on average (98% of their mean size), and too low in each. On the same structures the error was 0.26 eV (77%) in HSE06-D3(BJ), 0.21 eV (62%) in rev-vdW-DF2, 0.19 eV (57%) in RPBE. An apparent activation energy of sticking is only a rough measure of the saddle's energy from the gas. RPBE has no dispersion term, so can put a state that dispersion binds, as it does a large adsorbed molecule, far too high. The methods' agreement is therefore also counted without it."], "members": [{"member": "none", "r²SCAN+rVV10": 0.32, "HSE06-D3(BJ)": 0.33, "rev-vdW-DF2": 0.34, "RPBE": 0.34}, {"member": "with one As atom in the nearest like top site that isn't bonded to the site", "r²SCAN+rVV10": 0.32, "HSE06-D3(BJ)": 0.32, "rev-vdW-DF2": 0.35, "RPBE": 0.35}, {"member": "with one As atom just under the site", "note": "Its own record lists a doubt. The program warned of one of its states in HSE06-D3(BJ) and RPBE.", "r²SCAN+rVV10": 0.42, "HSE06-D3(BJ)": 0.48, "rev-vdW-DF2": 0.45, "RPBE": 0.41}, {"member": "with one C atom in the nearest like top site that isn't bonded to the site", "r²SCAN+rVV10": 0.27, "HSE06-D3(BJ)": 0.28, "rev-vdW-DF2": 0.29, "RPBE": 0.3}, {"member": "with one C atom just under the site", "r²SCAN+rVV10": 0.24, "HSE06-D3(BJ)": 0.24, "rev-vdW-DF2": 0.29, "RPBE": 0.18}, {"member": "with one Ga atom in the nearest like top site that isn't bonded to the site", "r²SCAN+rVV10": 0.39, "HSE06-D3(BJ)": 0.41, "rev-vdW-DF2": 0.43, "RPBE": 0.34}, {"member": "with one Ga atom just under the site", "note": "Its own record says why its value may be off, so it's left out here."}, {"member": "with one Ge atom in the nearest like top site that isn't bonded to the site", "r²SCAN+rVV10": 0.42, "HSE06-D3(BJ)": 0.47, "rev-vdW-DF2": 0.44, "RPBE": 0.27}, {"member": "with one Ge atom just under the site", "r²SCAN+rVV10": 0.32, "HSE06-D3(BJ)": 0.33, "rev-vdW-DF2": 0.35, "RPBE": 0.34}, {"member": "with one P atom in the nearest like top site that isn't bonded to the site", "r²SCAN+rVV10": 0.32, "HSE06-D3(BJ)": 0.31, "rev-vdW-DF2": 0.35, "RPBE": 0.35}, {"member": "with one P atom just under the site", "r²SCAN+rVV10": 0.31, "HSE06-D3(BJ)": 0.29, "rev-vdW-DF2": 0.35, "RPBE": 0.35}, {"member": "with one Sb atom in the nearest like top site that isn't bonded to the site", "r²SCAN+rVV10": 0.33, "HSE06-D3(BJ)": 0.33, "rev-vdW-DF2": 0.36, "RPBE": 0.35}, {"member": "with one Sb atom just under the site", "note": "Its own record lists a doubt.", "r²SCAN+rVV10": 0.4, "HSE06-D3(BJ)": 0.41, "rev-vdW-DF2": 0.42, "RPBE": 0.41}, {"member": "with one Sn atom in the nearest like top site that isn't bonded to the site", "r²SCAN+rVV10": 0.34, "HSE06-D3(BJ)": 0.35, "rev-vdW-DF2": 0.36, "RPBE": 0.36}, {"member": "with one Sn atom just under the site", "r²SCAN+rVV10": 0.3, "HSE06-D3(BJ)": 0.3, "rev-vdW-DF2": 0.34, "RPBE": 0.37}], "agreement": {"margin": 0.03, "all methods but RPBE": {"on_each_member's_sign": {"agree": 14, "disagree": 0}, "on_each_pair's_order": {"agree": 53, "disagree": 0, "too_close_to_tell": 38}}, "all methods": {"on_each_member's_sign": {"agree": 14, "disagree": 0}, "on_each_pair's_order": {"agree": 36, "disagree": 10, "too_close_to_tell": 45}}, "HSE06-D3(BJ) against r²SCAN+rVV10": {"on_each_member's_sign": {"agree": 14, "disagree": 0}, "on_each_pair's_order": {"agree": 54, "disagree": 0, "too_close_to_tell": 37}, "mean_difference": 0.0107, "mean_absolute_difference_as_percent_of_the_mean_size": 4.5, "mean_absolute_difference_in_changes_between_members_as_percent_of_their_mean_size": 36.4}, "rev-vdW-DF2 against r²SCAN+rVV10": {"on_each_member's_sign": {"agree": 14, "disagree": 0}, "on_each_pair's_order": {"agree": 55, "disagree": 0, "too_close_to_tell": 36}, "mean_difference": 0.03, "mean_absolute_difference_as_percent_of_the_mean_size": 8.9, "mean_absolute_difference_in_changes_between_members_as_percent_of_their_mean_size": 17.6}, "RPBE against r²SCAN+rVV10": {"on_each_member's_sign": {"agree": 14, "disagree": 0}, "on_each_pair's_order": {"agree": 38, "disagree": 8, "too_close_to_tell": 45}, "mean_difference": 0.00143, "mean_absolute_difference_as_percent_of_the_mean_size": 11.9, "mean_absolute_difference_in_changes_between_members_as_percent_of_their_mean_size": 90.7}}}, {"quantity": "the largest rise on the whole way from the reactants to the products, any desorption included, in eV", "methods_and_checks": ["Plane-wave PAW DFT on slabs in the DFT code, with no zero-point terms. A learned potential proposed the structures, r²SCAN+rVV10 converged them, and any other method is a single point on those. This sort of step missed our check against measurements. Against 3 measured activation energies of hydrides' and HCl's sticking on Si(001) and Ge(001), with zero-point terms added and the lowest of our mechanisms for each, r²SCAN+rVV10 was off by 0.33 eV on average (98% of their mean size), and too low in each. On the same structures the error was 0.26 eV (77%) in HSE06-D3(BJ), 0.21 eV (62%) in rev-vdW-DF2, 0.19 eV (57%) in RPBE. An apparent activation energy of sticking is only a rough measure of the saddle's energy from the gas. RPBE has no dispersion term, so can put a state that dispersion binds, as it does a large adsorbed molecule, far too high. The methods' agreement is therefore also counted without it."], "members": [{"member": "none", "r²SCAN+rVV10": 0.32, "HSE06-D3(BJ)": 0.33, "rev-vdW-DF2": 0.34, "RPBE": 0.34}, {"member": "with one As atom in the nearest like top site that isn't bonded to the site", "r²SCAN+rVV10": 0.32, "HSE06-D3(BJ)": 0.32, "rev-vdW-DF2": 0.35, "RPBE": 0.35}, {"member": "with one As atom just under the site", "note": "Its own record lists a doubt. The program warned of one of its states in HSE06-D3(BJ) and RPBE.", "r²SCAN+rVV10": 0.42, "HSE06-D3(BJ)": 0.48, "rev-vdW-DF2": 0.45, "RPBE": 0.41}, {"member": "with one C atom in the nearest like top site that isn't bonded to the site", "r²SCAN+rVV10": 0.27, "HSE06-D3(BJ)": 0.28, "rev-vdW-DF2": 0.29, "RPBE": 0.3}, {"member": "with one C atom just under the site", "r²SCAN+rVV10": 0.24, "HSE06-D3(BJ)": 0.24, "rev-vdW-DF2": 0.29, "RPBE": 0.29}, {"member": "with one Ga atom in the nearest like top site that isn't bonded to the site", "r²SCAN+rVV10": 0.39, "HSE06-D3(BJ)": 0.41, "rev-vdW-DF2": 0.43, "RPBE": 0.37}, {"member": "with one Ga atom just under the site", "note": "Its own record says why its value may be off, so it's left out here."}, {"member": "with one Ge atom in the nearest like top site that isn't bonded to the site", "r²SCAN+rVV10": 0.42, "HSE06-D3(BJ)": 0.47, "rev-vdW-DF2": 0.44, "RPBE": 0.34}, {"member": "with one Ge atom just under the site", "r²SCAN+rVV10": 0.32, "HSE06-D3(BJ)": 0.33, "rev-vdW-DF2": 0.35, "RPBE": 0.34}, {"member": "with one P atom in the nearest like top site that isn't bonded to the site", "r²SCAN+rVV10": 0.32, "HSE06-D3(BJ)": 0.31, "rev-vdW-DF2": 0.35, "RPBE": 0.35}, {"member": "with one P atom just under the site", "r²SCAN+rVV10": 0.31, "HSE06-D3(BJ)": 0.29, "rev-vdW-DF2": 0.35, "RPBE": 0.35}, {"member": "with one Sb atom in the nearest like top site that isn't bonded to the site", "r²SCAN+rVV10": 0.33, "HSE06-D3(BJ)": 0.33, "rev-vdW-DF2": 0.36, "RPBE": 0.35}, {"member": "with one Sb atom just under the site", "note": "Its own record lists a doubt.", "r²SCAN+rVV10": 0.4, "HSE06-D3(BJ)": 0.41, "rev-vdW-DF2": 0.42, "RPBE": 0.41}, {"member": "with one Sn atom in the nearest like top site that isn't bonded to the site", "r²SCAN+rVV10": 0.34, "HSE06-D3(BJ)": 0.35, "rev-vdW-DF2": 0.36, "RPBE": 0.36}, {"member": "with one Sn atom just under the site", "r²SCAN+rVV10": 0.3, "HSE06-D3(BJ)": 0.3, "rev-vdW-DF2": 0.34, "RPBE": 0.37}], "agreement": {"margin": 0.03, "all methods but RPBE": {"on_each_member's_sign": {"agree": 14, "disagree": 0}, "on_each_pair's_order": {"agree": 53, "disagree": 0, "too_close_to_tell": 38}}, "all methods": {"on_each_member's_sign": {"agree": 14, "disagree": 0}, "on_each_pair's_order": {"agree": 37, "disagree": 1, "too_close_to_tell": 53}}, "HSE06-D3(BJ) against r²SCAN+rVV10": {"on_each_member's_sign": {"agree": 14, "disagree": 0}, "on_each_pair's_order": {"agree": 54, "disagree": 0, "too_close_to_tell": 37}, "mean_difference": 0.0107, "mean_absolute_difference_as_percent_of_the_mean_size": 4.5, "mean_absolute_difference_in_changes_between_members_as_percent_of_their_mean_size": 36.4}, "rev-vdW-DF2 against r²SCAN+rVV10": {"on_each_member's_sign": {"agree": 14, "disagree": 0}, "on_each_pair's_order": {"agree": 55, "disagree": 0, "too_close_to_tell": 36}, "mean_difference": 0.03, "mean_absolute_difference_as_percent_of_the_mean_size": 8.9, "mean_absolute_difference_in_changes_between_members_as_percent_of_their_mean_size": 17.6}, "RPBE against r²SCAN+rVV10": {"on_each_member's_sign": {"agree": 14, "disagree": 0}, "on_each_pair's_order": {"agree": 39, "disagree": 0, "too_close_to_tell": 52}, "mean_difference": 0.0164, "mean_absolute_difference_as_percent_of_the_mean_size": 9.6, "mean_absolute_difference_in_changes_between_members_as_percent_of_their_mean_size": 60.8}}}, {"quantity": "the saddle's energy from the gas, in eV", "methods_and_checks": ["Plane-wave PAW DFT on slabs in the DFT code, with no zero-point terms. A learned potential proposed the structures, r²SCAN+rVV10 converged them, and any other method is a single point on those. This sort of step missed our check against measurements. Against 3 measured activation energies of hydrides' and HCl's sticking on Si(001) and Ge(001), with zero-point terms added and the lowest of our mechanisms for each, r²SCAN+rVV10 was off by 0.33 eV on average (98% of their mean size), and too low in each. On the same structures the error was 0.26 eV (77%) in HSE06-D3(BJ), 0.21 eV (62%) in rev-vdW-DF2, 0.19 eV (57%) in RPBE. An apparent activation energy of sticking is only a rough measure of the saddle's energy from the gas. RPBE has no dispersion term, so can put a state that dispersion binds, as it does a large adsorbed molecule, far too high. The methods' agreement is therefore also counted without it."], "members": [{"member": "none", "r²SCAN+rVV10": -0.13, "HSE06-D3(BJ)": -0.21, "rev-vdW-DF2": -0.06, "RPBE": 0.3}, {"member": "with one As atom in the nearest like top site that isn't bonded to the site", "r²SCAN+rVV10": -0.08, "HSE06-D3(BJ)": -0.18, "rev-vdW-DF2": -0.01, "RPBE": 0.34}, {"member": "with one As atom just under the site", "note": "Its own record lists a doubt. The program warned of one of its states in HSE06-D3(BJ) and RPBE.", "r²SCAN+rVV10": -0.01, "HSE06-D3(BJ)": -0.04, "rev-vdW-DF2": 0.05, "RPBE": 0.41}, {"member": "with one C atom in the nearest like top site that isn't bonded to the site", "r²SCAN+rVV10": -0.17, "HSE06-D3(BJ)": -0.22, "rev-vdW-DF2": -0.09, "RPBE": 0.25}, {"member": "with one C atom just under the site", "r²SCAN+rVV10": -0.17, "HSE06-D3(BJ)": -0.3, "rev-vdW-DF2": -0.11, "RPBE": 0.29}, {"member": "with one Ga atom in the nearest like top site that isn't bonded to the site", "r²SCAN+rVV10": -0.04, "HSE06-D3(BJ)": -0.14, "rev-vdW-DF2": 0.03, "RPBE": 0.37}, {"member": "with one Ga atom just under the site", "note": "Its own record says why its value may be off, so it's left out here."}, {"member": "with one Ge atom in the nearest like top site that isn't bonded to the site", "r²SCAN+rVV10": -0.11, "HSE06-D3(BJ)": -0.18, "rev-vdW-DF2": -0.03, "RPBE": 0.34}, {"member": "with one Ge atom just under the site", "r²SCAN+rVV10": -0.15, "HSE06-D3(BJ)": -0.22, "rev-vdW-DF2": -0.07, "RPBE": 0.29}, {"member": "with one P atom in the nearest like top site that isn't bonded to the site", "r²SCAN+rVV10": -0.08, "HSE06-D3(BJ)": -0.18, "rev-vdW-DF2": -0.01, "RPBE": 0.34}, {"member": "with one P atom just under the site", "note": "The program warned of one of its states in HSE06-D3(BJ).", "r²SCAN+rVV10": -0.11, "HSE06-D3(BJ)": -0.24, "rev-vdW-DF2": 0.01, "RPBE": 0.38}, {"member": "with one Sb atom in the nearest like top site that isn't bonded to the site", "r²SCAN+rVV10": -0.08, "HSE06-D3(BJ)": -0.18, "rev-vdW-DF2": -0.01, "RPBE": 0.36}, {"member": "with one Sb atom just under the site", "note": "Its own record lists a doubt. The program warned of one of its states in HSE06-D3(BJ).", "r²SCAN+rVV10": -0.07, "HSE06-D3(BJ)": -0.18, "rev-vdW-DF2": 0.07, "RPBE": 0.39}, {"member": "with one Sn atom in the nearest like top site that isn't bonded to the site", "r²SCAN+rVV10": -0.07, "HSE06-D3(BJ)": -0.16, "rev-vdW-DF2": 0.0, "RPBE": 0.38}, {"member": "with one Sn atom just under the site", "r²SCAN+rVV10": -0.12, "HSE06-D3(BJ)": -0.19, "rev-vdW-DF2": -0.02, "RPBE": 0.35}], "agreement": {"margin": 0.03, "all methods but RPBE": {"on_each_member's_sign": {"agree": 4, "disagree": 2, "too_close_to_tell": 8}, "on_each_pair's_order": {"agree": 43, "disagree": 2, "too_close_to_tell": 46}}, "all methods": {"on_each_member's_sign": {"agree": 0, "disagree": 14}, "on_each_pair's_order": {"agree": 34, "disagree": 5, "too_close_to_tell": 52}}, "HSE06-D3(BJ) against r²SCAN+rVV10": {"on_each_member's_sign": {"agree": 13, "disagree": 0, "too_close_to_tell": 1}, "on_each_pair's_order": {"agree": 46, "disagree": 0, "too_close_to_tell": 45}, "mean_difference": -0.0879, "mean_absolute_difference_as_percent_of_the_mean_size": 88.5, "mean_absolute_difference_in_changes_between_members_as_percent_of_their_mean_size": 59.8}, "rev-vdW-DF2 against r²SCAN+rVV10": {"on_each_member's_sign": {"agree": 4, "disagree": 1, "too_close_to_tell": 9}, "on_each_pair's_order": {"agree": 52, "disagree": 0, "too_close_to_tell": 39}, "mean_difference": 0.0814, "mean_absolute_difference_as_percent_of_the_mean_size": 82.0, "mean_absolute_difference_in_changes_between_members_as_percent_of_their_mean_size": 42.7}, "RPBE against r²SCAN+rVV10": {"on_each_member's_sign": {"agree": 0, "disagree": 13, "too_close_to_tell": 1}, "on_each_pair's_order": {"agree": 45, "disagree": 0, "too_close_to_tell": 46}, "mean_difference": 0.441, "mean_absolute_difference_as_percent_of_the_mean_size": 444.6, "mean_absolute_difference_in_changes_between_members_as_percent_of_their_mean_size": 49.1}}}, {"quantity": "the adsorption energy, in eV", "methods_and_checks": ["Plane-wave PAW DFT on slabs in the DFT code, with no zero-point terms. A learned potential proposed the structures, r²SCAN+rVV10 converged them, and any other method is a single point on those. This sort of step missed our check against measurements. Against 3 measured activation energies of hydrides' and HCl's sticking on Si(001) and Ge(001), with zero-point terms added and the lowest of our mechanisms for each, r²SCAN+rVV10 was off by 0.33 eV on average (98% of their mean size), and too low in each. On the same structures the error was 0.26 eV (77%) in HSE06-D3(BJ), 0.21 eV (62%) in rev-vdW-DF2, 0.19 eV (57%) in RPBE. An apparent activation energy of sticking is only a rough measure of the saddle's energy from the gas. RPBE has no dispersion term, so can put a state that dispersion binds, as it does a large adsorbed molecule, far too high. The methods' agreement is therefore also counted without it."], "members": [{"member": "none", "r²SCAN+rVV10": -0.45, "HSE06-D3(BJ)": -0.54, "rev-vdW-DF2": -0.4, "RPBE": -0.04}, {"member": "with one As atom in the nearest like top site that isn't bonded to the site", "r²SCAN+rVV10": -0.4, "HSE06-D3(BJ)": -0.49, "rev-vdW-DF2": -0.36, "RPBE": -0.01}, {"member": "with one As atom just under the site", "note": "Its own record lists a doubt. The program warned of one of its states in HSE06-D3(BJ).", "r²SCAN+rVV10": -0.43, "HSE06-D3(BJ)": -0.53, "rev-vdW-DF2": -0.4, "RPBE": 0.14}, {"member": "with one C atom in the nearest like top site that isn't bonded to the site", "r²SCAN+rVV10": -0.43, "HSE06-D3(BJ)": -0.5, "rev-vdW-DF2": -0.38, "RPBE": -0.06}, {"member": "with one C atom just under the site", "r²SCAN+rVV10": -0.4, "HSE06-D3(BJ)": -0.55, "rev-vdW-DF2": -0.39, "RPBE": 0.11}, {"member": "with one Ga atom in the nearest like top site that isn't bonded to the site", "r²SCAN+rVV10": -0.43, "HSE06-D3(BJ)": -0.55, "rev-vdW-DF2": -0.4, "RPBE": 0.04}, {"member": "with one Ga atom just under the site", "note": "Its own record lists a doubt.", "r²SCAN+rVV10": -0.4, "HSE06-D3(BJ)": -0.5, "rev-vdW-DF2": -0.34, "RPBE": 0.0}, {"member": "with one Ge atom in the nearest like top site that isn't bonded to the site", "r²SCAN+rVV10": -0.53, "HSE06-D3(BJ)": -0.65, "rev-vdW-DF2": -0.47, "RPBE": 0.07}, {"member": "with one Ge atom just under the site", "r²SCAN+rVV10": -0.46, "HSE06-D3(BJ)": -0.55, "rev-vdW-DF2": -0.41, "RPBE": -0.05}, {"member": "with one P atom in the nearest like top site that isn't bonded to the site", "r²SCAN+rVV10": -0.4, "HSE06-D3(BJ)": -0.49, "rev-vdW-DF2": -0.36, "RPBE": -0.01}, {"member": "with one P atom just under the site", "note": "The program warned of one of its states in HSE06-D3(BJ).", "r²SCAN+rVV10": -0.42, "HSE06-D3(BJ)": -0.54, "rev-vdW-DF2": -0.35, "RPBE": 0.03}, {"member": "with one Sb atom in the nearest like top site that isn't bonded to the site", "r²SCAN+rVV10": -0.41, "HSE06-D3(BJ)": -0.51, "rev-vdW-DF2": -0.36, "RPBE": 0.0}, {"member": "with one Sb atom just under the site", "note": "Its own record lists a doubt. The program warned of one of its states in HSE06-D3(BJ).", "r²SCAN+rVV10": -0.47, "HSE06-D3(BJ)": -0.59, "rev-vdW-DF2": -0.35, "RPBE": -0.01}, {"member": "with one Sn atom in the nearest like top site that isn't bonded to the site", "r²SCAN+rVV10": -0.41, "HSE06-D3(BJ)": -0.51, "rev-vdW-DF2": -0.36, "RPBE": 0.02}, {"member": "with one Sn atom just under the site", "r²SCAN+rVV10": -0.42, "HSE06-D3(BJ)": -0.49, "rev-vdW-DF2": -0.36, "RPBE": -0.02}], "agreement": {"margin": 0.03, "all methods but RPBE": {"on_each_member's_sign": {"agree": 15, "disagree": 0}, "on_each_pair's_order": {"agree": 23, "disagree": 5, "too_close_to_tell": 77}}, "all methods": {"on_each_member's_sign": {"agree": 3, "disagree": 4, "too_close_to_tell": 8}, "on_each_pair's_order": {"agree": 8, "disagree": 42, "too_close_to_tell": 55}}, "HSE06-D3(BJ) against r²SCAN+rVV10": {"on_each_member's_sign": {"agree": 15, "disagree": 0}, "on_each_pair's_order": {"agree": 34, "disagree": 0, "too_close_to_tell": 71}, "mean_difference": -0.102, "mean_absolute_difference_as_percent_of_the_mean_size": 23.7, "mean_absolute_difference_in_changes_between_members_as_percent_of_their_mean_size": 63.9}, "rev-vdW-DF2 against r²SCAN+rVV10": {"on_each_member's_sign": {"agree": 15, "disagree": 0}, "on_each_pair's_order": {"agree": 26, "disagree": 3, "too_close_to_tell": 76}, "mean_difference": 0.0513, "mean_absolute_difference_as_percent_of_the_mean_size": 11.9, "mean_absolute_difference_in_changes_between_members_as_percent_of_their_mean_size": 67.0}, "RPBE against r²SCAN+rVV10": {"on_each_member's_sign": {"agree": 3, "disagree": 4, "too_close_to_tell": 8}, "on_each_pair's_order": {"agree": 17, "disagree": 12, "too_close_to_tell": 76}, "mean_difference": 0.445, "mean_absolute_difference_as_percent_of_the_mean_size": 103.3, "mean_absolute_difference_in_changes_between_members_as_percent_of_their_mean_size": 198.5}}}, {"quantity": "the reaction energy, in eV", "methods_and_checks": ["Plane-wave PAW DFT on slabs in the DFT code, with no zero-point terms. A learned potential proposed the structures, r²SCAN+rVV10 converged them, and any other method is a single point on those. This sort of step missed our check against measurements. Against 3 measured activation energies of hydrides' and HCl's sticking on Si(001) and Ge(001), with zero-point terms added and the lowest of our mechanisms for each, r²SCAN+rVV10 was off by 0.33 eV on average (98% of their mean size), and too low in each. On the same structures the error was 0.26 eV (77%) in HSE06-D3(BJ), 0.21 eV (62%) in rev-vdW-DF2, 0.19 eV (57%) in RPBE. An apparent activation energy of sticking is only a rough measure of the saddle's energy from the gas. RPBE has no dispersion term, so can put a state that dispersion binds, as it does a large adsorbed molecule, far too high. The methods' agreement is therefore also counted without it."], "members": [{"member": "none", "r²SCAN+rVV10": -2.36, "HSE06-D3(BJ)": -2.41, "rev-vdW-DF2": -2.13, "RPBE": -1.77}, {"member": "with one As atom in the nearest like top site that isn't bonded to the site", "r²SCAN+rVV10": -2.45, "HSE06-D3(BJ)": -2.53, "rev-vdW-DF2": -2.23, "RPBE": -1.85}, {"member": "with one As atom just under the site", "note": "Its own record lists a doubt. The program warned of one of its states in HSE06-D3(BJ).", "r²SCAN+rVV10": -2.46, "HSE06-D3(BJ)": -2.55, "rev-vdW-DF2": -2.17, "RPBE": -1.81}, {"member": "with one C atom in the nearest like top site that isn't bonded to the site", "r²SCAN+rVV10": -2.44, "HSE06-D3(BJ)": -2.48, "rev-vdW-DF2": -2.2, "RPBE": -1.85}, {"member": "with one C atom just under the site", "r²SCAN+rVV10": -2.55, "HSE06-D3(BJ)": -2.69, "rev-vdW-DF2": -2.33, "RPBE": -1.96}, {"member": "with one Ga atom in the nearest like top site that isn't bonded to the site", "r²SCAN+rVV10": -2.41, "HSE06-D3(BJ)": -2.49, "rev-vdW-DF2": -2.18, "RPBE": -1.81}, {"member": "with one Ga atom just under the site", "note": "Its own record lists a doubt.", "r²SCAN+rVV10": -2.38, "HSE06-D3(BJ)": -2.45, "rev-vdW-DF2": -2.13, "RPBE": -1.79}, {"member": "with one Ge atom in the nearest like top site that isn't bonded to the site", "r²SCAN+rVV10": -2.38, "HSE06-D3(BJ)": -2.44, "rev-vdW-DF2": -2.15, "RPBE": -1.77}, {"member": "with one Ge atom just under the site", "r²SCAN+rVV10": -2.42, "HSE06-D3(BJ)": -2.47, "rev-vdW-DF2": -2.18, "RPBE": -1.81}, {"member": "with one P atom in the nearest like top site that isn't bonded to the site", "r²SCAN+rVV10": -2.45, "HSE06-D3(BJ)": -2.53, "rev-vdW-DF2": -2.22, "RPBE": -1.86}, {"member": "with one P atom just under the site", "note": "The program warned of one of its states in HSE06-D3(BJ).", "r²SCAN+rVV10": -2.47, "HSE06-D3(BJ)": -2.57, "rev-vdW-DF2": -2.18, "RPBE": -1.82}, {"member": "with one Sb atom in the nearest like top site that isn't bonded to the site", "r²SCAN+rVV10": -2.46, "HSE06-D3(BJ)": -2.53, "rev-vdW-DF2": -2.22, "RPBE": -1.85}, {"member": "with one Sb atom just under the site", "note": "Its own record lists a doubt. The program warned of one of its states in HSE06-D3(BJ).", "r²SCAN+rVV10": -2.47, "HSE06-D3(BJ)": -2.57, "rev-vdW-DF2": -2.17, "RPBE": -1.82}, {"member": "with one Sn atom in the nearest like top site that isn't bonded to the site", "r²SCAN+rVV10": -2.34, "HSE06-D3(BJ)": -2.41, "rev-vdW-DF2": -2.12, "RPBE": -1.74}, {"member": "with one Sn atom just under the site", "r²SCAN+rVV10": -2.39, "HSE06-D3(BJ)": -2.44, "rev-vdW-DF2": -2.14, "RPBE": -1.77}], "agreement": {"margin": 0.03, "all methods but RPBE": {"on_each_member's_sign": {"agree": 15, "disagree": 0}, "on_each_pair's_order": {"agree": 51, "disagree": 6, "too_close_to_tell": 48}}, "all methods": {"on_each_member's_sign": {"agree": 15, "disagree": 0}, "on_each_pair's_order": {"agree": 48, "disagree": 7, "too_close_to_tell": 50}}, "HSE06-D3(BJ) against r²SCAN+rVV10": {"on_each_member's_sign": {"agree": 15, "disagree": 0}, "on_each_pair's_order": {"agree": 63, "disagree": 0, "too_close_to_tell": 42}, "mean_difference": -0.0753, "mean_absolute_difference_as_percent_of_the_mean_size": 3.1, "mean_absolute_difference_in_changes_between_members_as_percent_of_their_mean_size": 46.6}, "rev-vdW-DF2 against r²SCAN+rVV10": {"on_each_member's_sign": {"agree": 15, "disagree": 0}, "on_each_pair's_order": {"agree": 53, "disagree": 0, "too_close_to_tell": 52}, "mean_difference": 0.245, "mean_absolute_difference_as_percent_of_the_mean_size": 10.1, "mean_absolute_difference_in_changes_between_members_as_percent_of_their_mean_size": 46.6}, "RPBE against r²SCAN+rVV10": {"on_each_member's_sign": {"agree": 15, "disagree": 0}, "on_each_pair's_order": {"agree": 56, "disagree": 0, "too_close_to_tell": 49}, "mean_difference": 0.61, "mean_absolute_difference_as_percent_of_the_mean_size": 25.1, "mean_absolute_difference_in_changes_between_members_as_percent_of_their_mean_size": 40.1}}}]}